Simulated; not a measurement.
{"material": "Hf₂Ga on In₂AsP(001)", "family": "metallic compounds on III–V and II–VI semiconductors", "design": {"semiconductor": "In2AsP", "face": "(001)", "contact": "Hf2Ga"}, "name": "Hf₂Ga on In₂AsP(001)", "semiconductor": "In2AsP", "semiconductor_face": "(001)", "contact": "Hf2Ga", "contact_structure": "relaxed from COD 1524524", "contact_space_group": "I4/mcm", "spin": "none, so any magnetic order is left out", "terminating_element": null, "segregated_element": null, "method": "Periodic cells of alternating semiconductor and contact, each with two interfaces and its own orientation of the contact, which takes the strain. The learned potential PET-MAD chose each cell's endings and arrangement. Our DFT code then relaxed all but the semiconductor's middle in r²SCAN (with that build's own PAW datasets, at 480 eV). That build's own runs of the bulk crystals set its energies and levels against tables of the crystals' lattices, energies of formation and HSE06 band edges. Those tables and the comparison with measurements were made beforehand, with older builds of our DFT code. A barrier joins r²SCAN's Fermi level to the bulk's HSE06 band edges through the electrostatic potential in that middle, with spin–orbit coupling in the valence edge. It and the interface energy are means of the cell's two interfaces. The interface energy is against the bulk semiconductor and the strained contact, whose strain energy is the learned potential's, at the chemical potentials given, which are in the middle of any range that is left free, and against the pure element for any added atoms. That with no reservoir has each cell at the potentials that favour it least, of those that the two crystals allow with the difference between the two mixed elements held as given. A relaxation has settled once its forces are under 0.12 eV/Å and the next step promises under 0.03 eV, or once they are under 0.35 eV/Å and two steps have gained under 0.03 eV.", "check_against_measurements": {"summary": "This method failed its comparison with measurements on such contacts. Against 47 published barriers of cleanly laid contacts on III–V crystals, nearly all pure metals and two on an antimony-covered face, it was 0.30 eV off (root mean square), and 0.19 eV too low on average. The difference between two contacts on one crystal was 0.22 eV off, which is worse than the 0.17 eV of predicting none, though the difference between two semiconductors under one metal did beat that. These compounds, the ordered alloys and interface energies are unchecked. So these values are this method's, and aren't known to be a real contact's.", "properties": {}}, "notes": ["arsenic's chemical potential is against its layers as r²SCAN relaxed them, which lie much further apart than in grey arsenic", "every interface is clean and at 0 K; the search lets the outer 3 to 4 Å of each crystal mix, which for a reactive metal can take up most or all of the contact, as that may be only 11 Å thick", "the search is short and can miss the lowest arrangement, and the barriers have no image lowering or band bending", "the k-mesh is shifted to leave out the zone's centre, so states at a band's very edge aren't sampled; a negative barrier means that the Fermi level lies in the band, and its size is rough", "VASP supplied the band edges' small steps from the k-mesh to the true extrema, and the spin–orbit shift", "the two mixed elements' chemical potentials differ as the energies of formation of InAs and InP do, or as nearly as the contact allows", "In₂AsP is an ordered crystal, which stands for the alloy with equal parts"], "caution": "Some of these results are doubtful; see the notes after them.", "electron_barrier_eV": -0.05, "hole_barrier_eV": 0.8, "hse06_band_gap_eV": 0.75, "interface_energy_J_per_m2": -0.15, "interface_energy_with_no_reservoir_J_per_m2": 0.25, "values_are": "means over the cells", "cells_without_a_result": 0, "barrier_standard_error_eV": 0.2, "barrier_standard_error_is": "from these cells' scatter", "chemical_potentials_against_the_elements_eV": {"In": -0.37, "As": -0.39, "P": -0.37, "Hf": -0.35, "Ga": -0.7}, "cells": [{"contact_face": "(001)", "contact_strains_percent": [0.6, 0.5], "area_angstrom2": 90.2, "formula": "As25Ga20Hf48In45P26", "electron_barrier_eV": -0.25, "hole_barrier_eV": 1.0, "interface_energy_J_per_m2": -0.03, "rough_electron_barriers_at_the_semiconductors_upper_and_lower_faces_from_the_field_in_its_middle_eV": [-0.35, -0.15], "k_mesh": [4, 4, 1], "largest_force_eV_per_angstrom": 0.047, "relaxation_settled": true, "thickest_mixed_layer_angstrom": 0.0, "contact_atoms": 68, "contact_atoms_over_3.6_angstrom_from_the_semiconductors": 49, "structure_from_the_learned_potential": {"lattice_angstrom": [[-8.495, 4.248, 0.0], [-4.247, -8.496, 0.0], [-4.246, -2.135, 43.512]], "species": ["Hf", "Hf", "Hf", "Hf", "Hf", "Hf", "Hf", "Hf", "Ga", "Ga", "Ga", "Ga", "Hf", "Hf", "Hf", "Hf", "Hf", "Hf", "Hf", "Hf", "P", "P", "P", "P", "P", "In", "In", "In", "In", "In", "As", "As", "As", "As", "As", "In", "In", "In", "In", "In", "P", "P", "P", "P", "P", "In", "In", "In", "In", "In", "As", "As", "As", "As", "As", "In", "In", "In", "In", "In", "P", "P", "P", "P", "P", "In", "In", "In", "In", "In", "As", "As", "As", "As", "As", "In", "In", "In", "In", "In", "P", "P", "P", "P", "P", "In", "In", "In", "In", "In", "As", "As", "As", "As", "As", "In", "In", "In", "In", "In", "P", "P", "P", "P", "P", "In", "In", "In", "In", "In", "As", "As", "As", "As", "As", "P", "Hf", "Hf", "Hf", "Hf", "Hf", "Hf", "Hf", "Hf", "Ga", "Ga", "Ga", "Ga", "Hf", "Hf", "Hf", "Hf", "Hf", "Hf", "Hf", "Hf", "Ga", "Ga", "Ga", "Ga", "Hf", "Hf", "Hf", "Hf", "Hf", "Hf", "Hf", "Hf", "Ga", "Ga", "Ga", "Ga", "Hf", "Hf", "Hf", "Hf", "Hf", "Hf", "Hf", "Hf", "Ga", "Ga", "Ga", "Ga"], "cartesian_positions_angstrom": [[-8.251, 2.543, -17.787], [-8.751, -2.529, -17.788], [-3.839, -6.618, -17.778], [-8.913, -6.113, -17.783], [-5.962, -0.2, -17.738], [-2.546, -4.033, -17.742], [-6.174, -3.821, -17.734], [-2.335, -0.414, -17.737], [-4.255, -2.119, -16.602], [-6.376, -6.366, -16.422], [-10.622, -4.243, -16.4], [-8.501, 0.006, -16.381], [-3.931, 0.347, -15.268], [-4.578, -4.585, -15.266], [-1.851, -2.421, -15.241], [-8.148, -4.556, -15.22], [-6.661, -1.81, -15.239], [-4.605, -8.178, -15.223], [-6.672, 1.792, -15.212], [-10.336, -1.786, -15.214], [-4.256, -2.119, -13.989], [-8.555, 2.452, -13.519], [-8.449, -2.449, -13.524], [-4.702, 2.076, -13.495], [-3.808, -6.316, -13.493], [-8.482, 0.005, -12.325], [-4.289, -0.108, -12.04], [-4.191, -4.124, -12.044], [-8.509, -4.386, -11.862], [-4.224, -8.349, -11.864], [-6.457, -0.039, -10.584], [-10.515, 0.051, -10.588], [-2.182, 0.031, -10.482], [-6.301, -4.267, -10.484], [-10.614, -4.243, -10.37], [-6.382, 2.058, -8.936], [-10.609, -2.045, -8.937], [-6.371, -6.365, -8.907], [-6.386, -2.12, -8.946], [-2.11, -2.117, -8.946], [-8.495, -6.372, -7.501], [-8.495, -2.124, -7.501], [-4.247, -6.372, -7.501], [-4.247, -2.124, -7.501], [-8.495, 2.124, -7.501], [-8.495, -4.248, -6.048], [-8.495, 0.0, -6.048], [-4.247, -4.248, -6.048], [-4.247, 0.0, -6.048], [0.0, 0.0, -6.048], [-10.618, -4.248, -4.501], [-10.618, 0.0, -4.501], [-6.371, -4.248, -4.501], [-6.371, 0.0, -4.501], [-2.124, -0.0, -4.501], [-6.371, 2.124, -2.952], [-10.618, -2.124, -2.952], [-6.371, -6.372, -2.952], [-6.371, -2.124, -2.952], [-2.124, -2.124, -2.952], [-8.495, -6.372, -1.5], [-8.495, -2.124, -1.5], [-4.247, -6.372, -1.5], [-4.247, -2.124, -1.5], [-8.495, 2.124, -1.5], [-8.495, -4.248, -0.047], [-8.495, 0.0, -0.047], [-4.247, -4.248, -0.047], [-4.247, 0.0, -0.047], [0.0, 0.0, -0.047], [-10.618, -4.248, 1.5], [-10.618, 0.0, 1.5], [-6.371, -4.248, 1.5], [-6.371, 0.0, 1.5], [-2.124, -0.0, 1.5], [-6.371, 2.124, 3.048], [-10.618, -2.124, 3.048], [-6.371, -6.372, 3.048], [-6.371, -2.124, 3.048], [-2.124, -2.124, 3.048], [-8.495, -6.372, 4.501], [-8.495, -2.124, 4.501], [-4.247, -6.372, 4.501], [-4.247, -2.124, 4.501], [-8.495, 2.124, 4.501], [-8.495, -4.248, 5.954], [-8.495, 0.0, 5.954], [-4.247, -4.248, 5.954], [-4.247, 0.0, 5.954], [0.0, 0.0, 5.954], [-10.618, -4.248, 7.501], [-10.618, 0.0, 7.501], [-6.371, -4.248, 7.501], [-6.371, 0.0, 7.501], [-2.124, -0.0, 7.501], [-6.396, 2.139, 9.036], [-10.56, -2.126, 9.032], [-6.44, -6.369, 9.033], [-6.354, -2.137, 9.037], [-2.129, -2.124, 9.014], [-4.253, -6.384, 10.386], [-8.528, 2.082, 10.5], [-4.221, -2.101, 10.505], [-8.438, -2.174, 10.547], [-8.561, -6.339, 10.55], [-4.155, -4.292, 11.819], [-0.098, 0.018, 11.821], [-8.366, -0.026, 11.961], [-4.382, 0.006, 11.968], [-8.497, -4.255, 12.089], [-2.212, 0.804, 13.349], [-10.537, -0.801, 13.354], [-6.149, -4.134, 13.503], [-10.841, -4.373, 13.503], [-6.375, -0.006, 13.961], [-2.129, -2.126, 14.329], [-0.385, -0.426, 15.237], [-3.875, -3.822, 15.242], [-8.9, 0.388, 15.295], [-3.85, -0.383, 15.302], [-10.3, -2.422, 15.362], [-6.696, -6.078, 15.364], [-6.676, -2.419, 15.399], [-6.086, 2.415, 15.406], [-4.248, -6.372, 16.498], [-8.499, -4.252, 16.51], [-6.376, -0.004, 16.71], [-2.128, -2.127, 16.718], [-4.686, -1.909, 17.862], [-8.068, 1.906, 17.868], [-4.467, 1.702, 17.882], [-8.282, -1.71, 17.882], [-2.382, -4.679, 17.899], [-1.872, 0.428, 17.9], [-11.032, -4.003, 17.912], [-5.963, -4.495, 17.917], [-6.373, -0.003, 19.244], [-4.249, -6.375, 19.184], [-8.497, -4.252, 19.164], [-2.127, -2.127, 19.252], [-8.907, 0.232, 20.516], [-6.783, -6.125, 20.524], [-6.624, -2.543, 20.532], [-0.237, -0.404, 20.514], [-6.125, 2.534, 20.531], [-4.017, -3.852, 20.515], [-3.844, -0.236, 20.52], [-10.214, -2.374, 20.528], [-8.497, -4.252, 21.812], [-2.126, -2.128, 21.825], [-6.374, -0.005, 21.831], [-4.25, -6.377, 21.827], [-11.037, -4.004, 23.115], [-4.662, -1.884, 23.113], [-4.496, 1.708, 23.117], [-2.373, -4.663, 23.115], [-8.255, -1.718, 23.116], [-1.883, 0.405, 23.115], [-5.962, -4.497, 23.12], [-8.089, 1.88, 23.118], [-6.373, -0.004, 24.473], [-4.25, -6.376, 24.47], [-8.498, -4.254, 24.392], [-2.127, -2.13, 24.434]]}, "structure_relaxed_in_r2scan": {"lattice_angstrom": [[-8.495, 4.248, 0.0], [-4.247, -8.496, 0.0], [-4.129, -2.121, 43.542]], "species": ["Hf", "Hf", "Hf", "Hf", "Hf", "Hf", "Hf", "Hf", "Ga", "Ga", "Ga", "Ga", "Hf", "Hf", "Hf", "Hf", "Hf", "Hf", "Hf", "Hf", "P", "P", "P", "P", "P", "In", "In", "In", "In", "In", "As", "As", "As", "As", "As", "In", "In", "In", "In", "In", "P", "P", "P", "P", "P", "In", "In", "In", "In", "In", "As", "As", "As", "As", "As", "In", "In", "In", "In", "In", "P", "P", "P", "P", "P", "In", "In", "In", "In", "In", "As", "As", "As", "As", "As", "In", "In", "In", "In", "In", "P", "P", "P", "P", "P", "In", "In", "In", "In", "In", "As", "As", "As", "As", "As", "In", "In", "In", "In", "In", "P", "P", "P", "P", "P", "In", "In", "In", "In", "In", "As", "As", "As", "As", "As", "P", "Hf", "Hf", "Hf", "Hf", "Hf", "Hf", "Hf", "Hf", "Ga", "Ga", "Ga", "Ga", "Hf", "Hf", "Hf", "Hf", "Hf", "Hf", "Hf", "Hf", "Ga", "Ga", "Ga", "Ga", "Hf", "Hf", "Hf", "Hf", "Hf", "Hf", "Hf", "Hf", "Ga", "Ga", "Ga", "Ga", "Hf", "Hf", "Hf", "Hf", "Hf", "Hf", "Hf", "Hf", "Ga", "Ga", "Ga", "Ga"], "cartesian_positions_angstrom": [[-8.382, 2.522, -17.773], [-8.861, -2.542, -17.772], [-3.97, -6.625, -17.768], [-9.018, -6.133, -17.776], [-6.094, -0.22, -17.735], [-2.669, -4.031, -17.738], [-6.286, -3.839, -17.717], [-2.47, -0.402, -17.719], [-4.394, -2.116, -16.571], [-6.498, -6.372, -16.408], [-10.743, -4.29, -16.379], [-8.631, 0.002, -16.393], [-4.073, 0.334, -15.211], [-4.67, -4.608, -15.227], [-1.951, -2.41, -15.246], [-8.281, -4.585, -15.186], [-6.825, -1.741, -15.164], [-4.699, -8.171, -15.208], [-6.844, 1.733, -15.106], [-10.427, -1.811, -15.222], [-4.383, -2.124, -13.956], [-8.798, 2.604, -13.494], [-8.581, -2.614, -13.522], [-4.784, 2.055, -13.448], [-3.911, -6.285, -13.462], [-7.995, 0.002, -12.753], [-4.252, -0.103, -12.008], [-4.077, -4.107, -12.009], [-8.517, -4.452, -11.822], [-4.188, -8.297, -11.833], [-6.43, -0.06, -10.541], [-10.282, 0.058, -10.733], [-2.148, 0.027, -10.446], [-6.266, -4.271, -10.504], [-10.606, -4.236, -10.308], [-6.381, 2.034, -8.934], [-10.601, -1.953, -8.995], [-6.37, -6.356, -8.911], [-6.382, -2.14, -8.949], [-2.1, -2.197, -9.005], [-8.495, -6.372, -7.501], [-8.495, -2.124, -7.501], [-4.247, -6.372, -7.501], [-4.247, -2.124, -7.501], [-8.495, 2.124, -7.501], [-8.495, -4.248, -6.048], [-8.495, 0.0, -6.048], [-4.247, -4.248, -6.048], [-4.247, 0.0, -6.048], [0.0, 0.0, -6.048], [-10.618, -4.248, -4.501], [-10.618, 0.0, -4.501], [-6.371, -4.248, -4.501], [-6.371, 0.0, -4.501], [-2.124, 0.0, -4.501], [-6.371, 2.124, -2.952], [-10.618, -2.124, -2.952], [-6.371, -6.372, -2.952], [-6.371, -2.124, -2.952], [-2.124, -2.124, -2.952], [-8.495, -6.372, -1.5], [-8.495, -2.124, -1.5], [-4.247, -6.372, -1.5], [-4.247, -2.124, -1.5], [-8.495, 2.124, -1.5], [-8.495, -4.248, -0.047], [-8.495, 0.0, -0.047], [-4.247, -4.248, -0.047], [-4.247, 0.0, -0.047], [0.0, 0.0, -0.047], [-10.618, -4.248, 1.5], [-10.618, 0.0, 1.5], [-6.371, -4.248, 1.5], [-6.371, 0.0, 1.5], [-2.124, 0.0, 1.5], [-6.371, 2.124, 3.048], [-10.618, -2.124, 3.048], [-6.371, -6.372, 3.048], [-6.371, -2.124, 3.048], [-2.124, -2.124, 3.048], [-8.495, -6.372, 4.501], [-8.495, -2.124, 4.501], [-4.247, -6.372, 4.501], [-4.247, -2.124, 4.501], [-8.495, 2.124, 4.501], [-8.495, -4.248, 5.954], [-8.495, 0.0, 5.954], [-4.247, -4.248, 5.954], [-4.247, 0.0, 5.954], [0.0, 0.0, 5.954], [-10.618, -4.248, 7.501], [-10.618, 0.0, 7.501], [-6.371, -4.248, 7.501], [-6.371, 0.0, 7.501], [-2.124, 0.0, 7.501], [-6.406, 2.135, 9.053], [-10.576, -2.124, 9.049], [-6.42, -6.372, 9.049], [-6.342, -2.135, 9.053], [-2.126, -2.124, 9.037], [-4.251, -6.373, 10.412], [-8.528, 2.103, 10.523], [-4.22, -2.103, 10.522], [-8.444, -2.125, 10.526], [-8.552, -6.372, 10.526], [-4.138, -4.282, 11.878], [-0.12, 0.033, 11.88], [-8.39, 0.001, 12.0], [-4.363, -0.002, 12.0], [-8.5, -4.248, 12.0], [-2.222, 0.831, 13.372], [-10.533, -0.828, 13.374], [-6.198, -4.162, 13.499], [-10.802, -4.334, 13.499], [-6.378, -0.002, 13.937], [-2.132, -2.124, 14.325], [-0.359, -0.412, 15.263], [-3.906, -3.836, 15.265], [-8.913, 0.368, 15.302], [-3.844, -0.368, 15.301], [-10.286, -2.436, 15.424], [-6.72, -6.059, 15.423], [-6.696, -2.447, 15.409], [-6.063, 2.445, 15.408], [-4.256, -6.372, 16.511], [-8.504, -4.249, 16.573], [-6.381, -0.0, 16.71], [-2.131, -2.126, 16.703], [-4.671, -1.901, 17.85], [-8.086, 1.902, 17.852], [-4.474, 1.702, 17.891], [-8.286, -1.705, 17.894], [-2.396, -4.663, 17.922], [-1.869, 0.412, 17.923], [-11.045, -4.01, 17.929], [-5.963, -4.488, 17.934], [-6.378, -0.001, 19.268], [-4.256, -6.374, 19.221], [-8.505, -4.248, 19.201], [-2.131, -2.126, 19.283], [-8.912, 0.237, 20.545], [-6.792, -6.135, 20.551], [-6.625, -2.542, 20.562], [-0.246, -0.411, 20.542], [-6.135, 2.542, 20.561], [-4.018, -3.839, 20.537], [-3.846, -0.242, 20.545], [-10.216, -2.36, 20.553], [-8.506, -4.248, 21.862], [-2.133, -2.127, 21.85], [-6.377, -0.0, 21.841], [-4.257, -6.371, 21.849], [-11.046, -4.0, 23.154], [-4.667, -1.896, 23.145], [-4.49, 1.711, 23.145], [-2.374, -4.664, 23.162], [-8.268, -1.712, 23.141], [-1.892, 0.412, 23.161], [-5.972, -4.498, 23.159], [-8.092, 1.889, 23.143], [-6.376, 0.003, 24.497], [-4.262, -6.379, 24.478], [-8.511, -4.247, 24.42], [-2.13, -2.131, 24.493]]}}, {"contact_face": "(101)", "contact_strains_percent": [-0.1, -4.6], "area_angstrom2": 108.3, "formula": "As30Ga21Hf48In54P31", "electron_barrier_eV": 0.16, "hole_barrier_eV": 0.59, "interface_energy_J_per_m2": -0.27, "rough_electron_barriers_at_the_semiconductors_upper_and_lower_faces_from_the_field_in_its_middle_eV": [0.08, 0.24], "k_mesh": [4, 2, 1], "largest_force_eV_per_angstrom": 0.075, "relaxation_settled": true, "thickest_mixed_layer_angstrom": 0.7, "contact_atoms": 69, "contact_atoms_over_3.6_angstrom_from_the_semiconductors": 34, "structure_from_the_learned_potential": {"lattice_angstrom": [[8.495, -0.0, 0.0], [-0.0, 12.744, 0.0], [3.634, 4.936, 40.653]], "species": ["Hf", "Hf", "Hf", "Hf", "Ga", "Ga", "Ga", "Ga", "Hf", "Hf", "Hf", "Hf", "Hf", "Hf", "Hf", "Hf", "P", "P", "Ga", "Ga", "Hf", "Hf", "Hf", "Hf", "P", "P", "P", "P", "In", "In", "In", "In", "In", "In", "As", "As", "As", "As", "As", "As", "In", "In", "In", "In", "In", "In", "P", "P", "P", "P", "P", "P", "In", "In", "In", "In", "In", "In", "As", "As", "As", "As", "As", "As", "In", "In", "In", "In", "In", "In", "P", "P", "P", "P", "P", "P", "In", "In", "In", "In", "In", "In", "As", "As", "As", "As", "As", "As", "In", "In", "In", "In", "In", "In", "P", "P", "P", "P", "P", "P", "In", "In", "In", "In", "In", "In", "As", "As", "As", "As", "As", "As", "In", "In", "In", "In", "In", "In", "P", "P", "P", "P", "P", "P", "In", "In", "In", "In", "In", "In", "As", "As", "As", "As", "As", "As", "Hf", "Hf", "Hf", "Hf", "Ga", "Ga", "Ga", "P", "Hf", "Hf", "Hf", "Hf", "Hf", "Hf", "Hf", "Hf", "Ga", "Ga", "Ga", "Ga", "Hf", "Hf", "Hf", "Hf", "Hf", "Hf", "Hf", "Hf", "Ga", "Ga", "Ga", "Ga", "Hf", "Hf", "Hf", "Hf", "Hf", "Hf", "Hf", "Hf", "Ga", "Ga", "Ga", "Ga", "Hf", "Hf", "Hf", "Hf"], "cartesian_positions_angstrom": [[2.857, 0.842, -17.61], [7.133, 10.413, -17.617], [2.918, 7.288, -17.497], [7.142, 4.069, -17.458], [4.537, 11.392, -17.213], [0.214, 1.78, -17.167], [0.299, 8.206, -17.188], [4.512, 5.013, -17.098], [6.146, 7.212, -17.01], [1.933, 10.37, -17.021], [1.831, 4.006, -16.872], [6.111, 0.868, -16.697], [0.308, 12.343, -15.428], [4.558, 9.26, -15.393], [0.169, 6.099, -15.367], [4.16, 2.98, -15.211], [1.985, 1.598, -15.221], [6.295, 11.305, -15.186], [1.966, 8.19, -14.902], [6.213, 4.895, -14.874], [7.901, 9.338, -14.787], [3.741, 12.44, -14.765], [3.729, 6.172, -14.625], [7.999, 2.672, -14.605], [6.284, 7.351, -14.426], [1.96, 10.572, -14.401], [1.81, 4.468, -14.268], [5.728, 1.466, -14.068], [0.002, 0.431, -12.348], [4.041, 7.924, -12.144], [4.372, 4.789, -12.061], [8.437, 8.757, -12.005], [0.181, 3.648, -11.897], [4.466, 12.472, -11.956], [2.136, 0.052, -10.638], [6.199, 8.474, -10.567], [6.582, 12.731, -10.482], [6.475, 4.298, -10.533], [2.058, 8.518, -10.471], [2.279, 4.224, -10.458], [6.369, 10.579, -8.957], [6.355, 2.155, -8.972], [6.379, 6.404, -8.947], [2.12, 10.702, -8.988], [2.145, 2.079, -8.945], [2.106, 6.373, -8.941], [8.495, 10.62, -7.501], [8.495, 2.124, -7.501], [8.495, 6.372, -7.501], [4.247, 10.62, -7.501], [4.247, 2.124, -7.501], [4.247, 6.372, -7.501], [0.0, 0.0, -6.048], [-0.0, 4.248, -6.048], [-0.0, 8.496, -6.048], [4.247, -0.0, -6.048], [4.247, 4.248, -6.048], [4.247, 8.496, -6.048], [6.371, 12.744, -4.501], [6.371, 4.248, -4.501], [6.371, 8.496, -4.501], [2.124, 12.744, -4.501], [2.124, 4.248, -4.501], [2.124, 8.496, -4.501], [6.371, 10.62, -2.952], [6.371, 2.124, -2.952], [6.371, 6.372, -2.952], [2.124, 10.62, -2.952], [2.124, 2.124, -2.952], [2.124, 6.372, -2.952], [8.495, 10.62, -1.5], [8.495, 2.124, -1.5], [8.495, 6.372, -1.5], [4.247, 10.62, -1.5], [4.247, 2.124, -1.5], [4.247, 6.372, -1.5], [0.0, 0.0, -0.047], [-0.0, 4.248, -0.047], [-0.0, 8.496, -0.047], [4.247, -0.0, -0.047], [4.247, 4.248, -0.047], [4.247, 8.496, -0.047], [6.371, 12.744, 1.5], [6.371, 4.248, 1.5], [6.371, 8.496, 1.5], [2.124, 12.744, 1.5], [2.124, 4.248, 1.5], [2.124, 8.496, 1.5], [6.371, 10.62, 3.048], [6.371, 2.124, 3.048], [6.371, 6.372, 3.048], [2.124, 10.62, 3.048], [2.124, 2.124, 3.048], [2.124, 6.372, 3.048], [8.495, 10.62, 4.501], [8.495, 2.124, 4.501], [8.495, 6.372, 4.501], [4.247, 10.62, 4.501], [4.247, 2.124, 4.501], [4.247, 6.372, 4.501], [0.0, 0.0, 5.954], [-0.0, 4.248, 5.954], [-0.0, 8.496, 5.954], [4.247, -0.0, 5.954], [4.247, 4.248, 5.954], [4.247, 8.496, 5.954], [6.371, 12.744, 7.501], [6.371, 4.248, 7.501], [6.371, 8.496, 7.501], [2.124, 12.744, 7.501], [2.124, 4.248, 7.501], [2.124, 8.496, 7.501], [6.431, 10.619, 8.974], [6.369, 2.136, 9.09], [6.341, 6.35, 9.075], [2.176, 10.61, 9.04], [2.204, 2.134, 9.011], [2.025, 6.382, 9.072], [4.356, 10.761, 10.409], [8.496, 10.366, 10.435], [0.102, 2.107, 10.46], [4.174, 6.429, 10.505], [8.422, 6.297, 10.635], [4.217, 2.168, 10.613], [0.143, 12.565, 11.69], [4.364, 8.651, 11.898], [3.806, 4.384, 12.033], [0.22, 4.086, 12.135], [4.312, 0.008, 12.166], [8.063, 8.399, 12.225], [6.754, 1.288, 13.055], [2.284, 10.964, 13.11], [5.944, 4.44, 13.963], [1.779, 7.52, 14.092], [5.98, 10.759, 14.116], [1.694, 1.389, 14.108], [4.176, 2.535, 14.592], [8.433, 12.109, 14.648], [8.218, 5.821, 14.665], [4.131, 8.902, 14.751], [1.602, 3.766, 14.918], [1.479, 9.904, 15.171], [5.823, 0.396, 15.157], [5.736, 6.94, 15.213], [3.446, 5.749, 15.283], [7.603, 2.6, 15.239], [3.3, 12.13, 15.316], [7.451, 8.833, 15.298], [5.9, 4.612, 16.805], [1.641, 1.407, 16.865], [1.663, 7.686, 16.908], [5.907, 10.918, 16.921], [3.285, 3.616, 17.058], [7.533, 0.433, 17.082], [3.259, 9.971, 17.13], [7.536, 6.811, 17.192], [0.636, 4.56, 17.432], [4.881, 1.375, 17.492], [0.64, 10.93, 17.561], [4.903, 7.743, 17.603], [3.256, 12.176, 18.868], [7.496, 8.995, 18.931], [3.247, 5.792, 18.876], [7.515, 2.632, 18.832], [4.907, 3.576, 19.211], [0.651, 0.395, 19.262], [4.886, 9.951, 19.322], [0.653, 6.739, 19.314], [2.295, 2.649, 19.591], [6.545, 12.186, 19.608], [2.275, 9.002, 19.649], [6.526, 5.831, 19.625], [4.91, 1.352, 20.932], [0.636, 10.906, 20.986], [4.877, 7.726, 21.03], [0.658, 4.542, 21.02], [6.547, 3.604, 21.277], [2.313, 0.423, 21.301], [6.522, 10.0, 21.41], [2.249, 6.788, 21.415], [3.931, 4.547, 21.72], [8.185, 1.384, 21.728], [3.91, 10.925, 21.79], [8.144, 7.751, 21.797]]}, "structure_relaxed_in_r2scan": {"lattice_angstrom": [[8.495, 0.0, 0.0], [0.0, 12.744, 0.0], [3.651, 4.923, 40.655]], "species": ["Hf", "Hf", "Hf", "Hf", "Ga", "Ga", "Ga", "Ga", "Hf", "Hf", "Hf", "Hf", "Hf", "Hf", "Hf", "Hf", "P", "P", "Ga", "Ga", "Hf", "Hf", "Hf", "Hf", "P", "P", "P", "P", "In", "In", "In", "In", "In", "In", "As", "As", "As", "As", "As", "As", "In", "In", "In", "In", "In", "In", "P", "P", "P", "P", "P", "P", "In", "In", "In", "In", "In", "In", "As", "As", "As", "As", "As", "As", "In", "In", "In", "In", "In", "In", "P", "P", "P", "P", "P", "P", "In", "In", "In", "In", "In", "In", "As", "As", "As", "As", "As", "As", "In", "In", "In", "In", "In", "In", "P", "P", "P", "P", "P", "P", "In", "In", "In", "In", "In", "In", "As", "As", "As", "As", "As", "As", "In", "In", "In", "In", "In", "In", "P", "P", "P", "P", "P", "P", "In", "In", "In", "In", "In", "In", "As", "As", "As", "As", "As", "As", "Hf", "Hf", "Hf", "Hf", "Ga", "Ga", "Ga", "P", "Hf", "Hf", "Hf", "Hf", "Hf", "Hf", "Hf", "Hf", "Ga", "Ga", "Ga", "Ga", "Hf", "Hf", "Hf", "Hf", "Hf", "Hf", "Hf", "Hf", "Ga", "Ga", "Ga", "Ga", "Hf", "Hf", "Hf", "Hf", "Hf", "Hf", "Hf", "Hf", "Ga", "Ga", "Ga", "Ga", "Hf", "Hf", "Hf", "Hf"], "cartesian_positions_angstrom": [[2.899, 0.847, -17.586], [7.164, 10.427, -17.604], [2.933, 7.293, -17.497], [7.142, 4.058, -17.47], [4.552, 11.402, -17.235], [0.211, 1.801, -17.17], [0.296, 8.213, -17.183], [4.506, 5.014, -17.1], [6.155, 7.225, -16.992], [1.94, 10.4, -17.025], [1.839, 4.024, -16.858], [6.099, 0.89, -16.708], [0.286, 12.355, -15.407], [4.55, 9.26, -15.411], [0.186, 6.097, -15.379], [4.164, 2.956, -15.229], [1.993, 1.597, -15.224], [6.273, 11.323, -15.224], [1.948, 8.194, -14.953], [6.227, 4.873, -14.876], [7.9, 9.354, -14.762], [3.745, 12.432, -14.778], [3.701, 6.133, -14.624], [8.031, 2.638, -14.57], [6.273, 7.38, -14.416], [1.969, 10.573, -14.409], [1.79, 4.448, -14.253], [5.748, 1.49, -14.04], [-0.026, 0.397, -12.387], [4.034, 7.905, -12.173], [4.371, 4.772, -12.07], [8.425, 8.741, -11.986], [0.169, 3.605, -11.871], [4.462, 12.533, -11.934], [2.107, 0.041, -10.642], [6.181, 8.488, -10.574], [6.59, 12.729, -10.474], [6.456, 4.288, -10.52], [2.066, 8.498, -10.479], [2.283, 4.214, -10.466], [6.366, 10.581, -8.956], [6.354, 2.144, -8.964], [6.377, 6.406, -8.954], [2.125, 10.689, -8.992], [2.147, 2.074, -8.95], [2.108, 6.357, -8.942], [8.495, 10.62, -7.501], [8.495, 2.124, -7.501], [8.495, 6.372, -7.501], [4.247, 10.62, -7.501], [4.247, 2.124, -7.501], [4.247, 6.372, -7.501], [0.0, 0.0, -6.048], [0.0, 4.248, -6.048], [0.0, 8.496, -6.048], [4.247, 0.0, -6.048], [4.247, 4.248, -6.048], [4.247, 8.496, -6.048], [6.371, 12.744, -4.501], [6.371, 4.248, -4.501], [6.371, 8.496, -4.501], [2.124, 12.744, -4.501], [2.124, 4.248, -4.501], [2.124, 8.496, -4.501], [6.371, 10.62, -2.952], [6.371, 2.124, -2.952], [6.371, 6.372, -2.952], [2.124, 10.62, -2.952], [2.124, 2.124, -2.952], [2.124, 6.372, -2.952], [8.495, 10.62, -1.5], [8.495, 2.124, -1.5], [8.495, 6.372, -1.5], [4.247, 10.62, -1.5], [4.247, 2.124, -1.5], [4.247, 6.372, -1.5], [0.0, 0.0, -0.047], [0.0, 4.248, -0.047], [0.0, 8.496, -0.047], [4.247, 0.0, -0.047], [4.247, 4.248, -0.047], [4.247, 8.496, -0.047], [6.371, 12.744, 1.5], [6.371, 4.248, 1.5], [6.371, 8.496, 1.5], [2.124, 12.744, 1.5], [2.124, 4.248, 1.5], [2.124, 8.496, 1.5], [6.371, 10.62, 3.048], [6.371, 2.124, 3.048], [6.371, 6.372, 3.048], [2.124, 10.62, 3.048], [2.124, 2.124, 3.048], [2.124, 6.372, 3.048], [8.495, 10.62, 4.501], [8.495, 2.124, 4.501], [8.495, 6.372, 4.501], [4.247, 10.62, 4.501], [4.247, 2.124, 4.501], [4.247, 6.372, 4.501], [0.0, 0.0, 5.954], [0.0, 4.248, 5.954], [0.0, 8.496, 5.954], [4.247, 0.0, 5.954], [4.247, 4.248, 5.954], [4.247, 8.496, 5.954], [6.371, 12.744, 7.501], [6.371, 4.248, 7.501], [6.371, 8.496, 7.501], [2.124, 12.744, 7.501], [2.124, 4.248, 7.501], [2.124, 8.496, 7.501], [6.4, 10.618, 8.988], [6.364, 2.135, 9.086], [6.364, 6.342, 9.094], [2.176, 10.61, 9.055], [2.235, 2.133, 9.004], [2.018, 6.373, 9.09], [4.337, 10.744, 10.45], [8.478, 10.363, 10.427], [0.118, 2.108, 10.426], [4.178, 6.393, 10.497], [8.432, 6.278, 10.685], [4.234, 2.177, 10.604], [0.116, 12.577, 11.628], [4.378, 8.581, 11.895], [3.81, 4.367, 12.06], [0.147, 4.02, 12.182], [4.298, 0.038, 12.168], [7.998, 8.413, 12.26], [6.762, 1.328, 13.053], [2.188, 11.044, 13.119], [5.94, 4.477, 14.04], [1.773, 7.558, 14.126], [5.947, 10.805, 14.156], [1.686, 1.416, 14.137], [4.151, 2.588, 14.588], [8.438, 12.13, 14.614], [8.214, 5.89, 14.662], [4.139, 8.914, 14.747], [1.592, 3.805, 14.936], [1.495, 9.933, 15.168], [5.807, 0.441, 15.149], [5.759, 6.978, 15.238], [3.463, 5.785, 15.323], [7.607, 2.603, 15.267], [3.306, 12.132, 15.326], [7.466, 8.896, 15.357], [5.899, 4.628, 16.834], [1.636, 1.4, 16.874], [1.649, 7.699, 16.903], [5.877, 10.947, 16.948], [3.295, 3.626, 17.076], [7.528, 0.434, 17.08], [3.243, 9.968, 17.149], [7.537, 6.807, 17.216], [0.627, 4.576, 17.443], [4.881, 1.399, 17.488], [0.607, 10.936, 17.537], [4.883, 7.754, 17.605], [3.281, 12.169, 18.848], [7.505, 8.996, 18.922], [3.26, 5.782, 18.882], [7.549, 2.622, 18.816], [4.932, 3.582, 19.226], [0.678, 0.395, 19.274], [4.894, 9.956, 19.347], [0.655, 6.749, 19.302], [2.301, 2.656, 19.598], [6.543, 12.192, 19.629], [2.277, 8.992, 19.656], [6.531, 5.834, 19.648], [4.929, 1.349, 20.948], [0.658, 10.904, 21.01], [4.895, 7.732, 21.048], [0.673, 4.545, 20.994], [6.564, 3.599, 21.269], [2.318, 0.419, 21.291], [6.517, 10.002, 21.406], [2.252, 6.781, 21.423], [3.955, 4.568, 21.731], [8.2, 1.38, 21.748], [3.918, 10.921, 21.821], [8.15, 7.754, 21.78]]}}], "notes_on_the_results": {"notes": ["in cells 1 and 2 the two interfaces together are rich in the semiconductor's anions, as the search could choose among a face's endings and add atoms; a real contact with fewer to draw on could have another barrier", "at electron barriers under 0.10 eV the Fermi level is inside r²SCAN's own conduction band, whose electrons may hold the barrier up", "a negative interface energy may mean that the two crystals gain by reacting, or may come from where a free chemical potential was put in its range. The barrier is that of the arrangements found, and another search could give a different one", "the search could add or remove atoms at the chemical potentials given, as if from a reservoir, and the interface energy includes what that gained; had the two crystals been their only source, with pure elements left over or the alloy's proportions shifted, the same cells would give 0.25 J/m², or less if those elements reacted in turn", "along (001) this ordered alloy is a stack of pure planes, and the search tried only three of each face's four endings, so which parent compound's layer meets the contact, and a surplus of up to a plane, may come from that limit or from only a slight preference"]}, "run_times": ["structure search with the learned potential PET-MAD, 2 runs (164 to 184 atoms): 555 to 989 s each on 16 vCPUs (AMD EPYC, Intel Xeon).", "r²SCAN relaxation of a contact's cell in our DFT code, 2 runs (164 to 184 atoms): 155 to 282 s each on 32 vCPUs (AMD EPYC, Intel Xeon).", "r²SCAN single point of a contact's cell in our DFT code, 2 runs (164 to 184 atoms): 123 to 233 s each on 32 vCPUs (AMD EPYC).", "r²SCAN single point of the bulk semiconductor in our DFT code (4 atoms): 8 s on 16 vCPUs (Intel Xeon).", "r²SCAN single points of the bulk references in our DFT code, 6 runs (1 to 6 atoms): 6 to 11 s each on 8 vCPUs (AMD EPYC, Intel Xeon).", "r²SCAN single points of the bulk references in our DFT code (2 atoms): 6 s on 16 vCPUs (AMD EPYC)."]}